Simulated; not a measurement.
{"formula": "Y2Ag2Se3S", "space_group": "Cm", "property": "lattice thermal conductivity", "of": {"temperature_K": 300}, "method": {"name": "the phonons' Boltzmann equation with three-phonon, four-phonon and isotope scattering, and wave-like tunnelling between branches, on forces from r²SCAN", "program": "The DFT code, phono3py 4.13 and FourPhonon 1.3, with our own scripts for the force constants", "known_error": "In our test of r²SCAN near 300 K on 44 crystals that are bonded in three dimensions, it lay typically 13% above single crystals' measured values and 50% above polycrystals', and one in ten was off by a factor of 2."}, "notes": ["Se and S are ordered here on sites with like surroundings, over which a real sample may mix them at random. The conductivity is the ordered model's. Scattering by disorder is left out, so the disordered alloy's may be several times lower, above all where it mixes unlike masses.", "The conductivity is a mean over directions, for the perfect lattice as it is at 0 K, whether or not that survives to this temperature.", "The force constants were fitted to the forces in 178 randomly displaced supercells, with Born charges found by perturbation theory with r²SCAN.", "The strongest bonds set the cubic forces' share, which says little of a loosely held atom.", "The carriers' medians are weighted by the heat that each mode carries, and that of the free path needn't be the product of the other two. These medians follow whichever modes still carry the heat, so more scattering can raise them.", "Branches are counted from the lowest at each wavevector.", "The phonons' mesh has 1,274 wavevectors, and a listed mode's share of the heat is that of all its equivalent wavevectors together. The modes nearest Γ also stand for the longer waves that the mesh misses, so their shares, and those of the lowest frequencies, depend on the mesh.", "Tunnelling between branches is in the conductivity, and is left out of the shares of the heat and of the medians.", "Wavevectors q are in the reciprocal axes of the conventional cell.", "The remaining notes are on the crystal's structure and ground state.", "r²SCAN puts Cu's and Ag's filled d levels too high, so such a compound's gap is typically 0.6 to 1.1 eV too narrow, and can close."], "values": {"conductivity_W_per_m_K": 1.5, "conductivity_by_axis_W_per_m_K": {"a": 1.5, "b": 1.5, "c": 1.4}, "isotopically_pure_conductivity_W_per_m_K": 1.5, "conductivity_in_100_nm_grains_W_per_m_K": 1.1, "conductivity_by_axis_within_one_100_nm_grain_W_per_m_K": {"a": 1.1, "b": 1.1, "c": 0.97}, "frequency_below_which_heat_is_carried_in_100_nm_grains_cm-1": {"50%": 44, "90%": 143}, "percent_of_heat_by_the_lowest_three_branches_in_100_nm_grains": 52, "lattice_thermal_diffusivity_mm2_per_s": 0.87, "isochoric_heat_capacity_MJ_per_m3_K": 1.67, "heat_carriers": {"median_free_path_nm": 22, "median_speed_km_per_s": 1.9, "median_lifetime_ps": 12, "percent_of_heat_capacity_that_carries_half_the_heat": 0.63}, "frequency_below_which_heat_is_carried_cm-1": {"50%": 31, "90%": 123}, "percent_of_heat_by_frequency_cm-1": {"0 to 20": 28, "20 to 40": 32, "40 to 60": 13, "60 to 80": 6, "80 to 100": 5, "100 to 120": 5, "120 to 140": 3, "140 to 160": 2, "160 to 180": 1, "over 180": 4}, "percent_of_heat_by_branch": {"1": 25, "2": 25, "3": 16, "4": 7, "5": 1, "6": 1, "7 to 24": 25}, "modes_that_carry_the_most_heat": [{"branch": 2, "at": "q = (1/7, 0, 0)", "equivalent_wavevectors": 2, "frequency_cm-1": 11, "speed_km_per_s": 2.1, "lifetime_ps": 150, "percent_of_heat": 3.2}, {"branch": 3, "at": "q = (0, 0, 1/13)", "equivalent_wavevectors": 2, "frequency_cm-1": 23, "speed_km_per_s": 3.6, "lifetime_ps": 38, "percent_of_heat": 2.9}, {"branch": 2, "at": "q = (0, 1/7, 0)", "equivalent_wavevectors": 2, "frequency_cm-1": 11, "speed_km_per_s": 2.2, "lifetime_ps": 130, "percent_of_heat": 2.9}, {"branch": 1, "at": "q = (0, 0, 1/13)", "equivalent_wavevectors": 2, "frequency_cm-1": 13, "speed_km_per_s": 2.1, "lifetime_ps": 96, "percent_of_heat": 2.5}, {"branch": 2, "at": "q = (0, 0, 1/13)", "equivalent_wavevectors": 2, "frequency_cm-1": 14, "speed_km_per_s": 2.2, "lifetime_ps": 86, "percent_of_heat": 2.4}, {"branch": 1, "at": "q = (1/7, 0, 0)", "equivalent_wavevectors": 2, "frequency_cm-1": 10, "speed_km_per_s": 2.0, "lifetime_ps": 130, "percent_of_heat": 2.4}, {"branch": 1, "at": "q = (1/7, 1/7, 0)", "equivalent_wavevectors": 4, "frequency_cm-1": 16, "speed_km_per_s": 2.1, "lifetime_ps": 64, "percent_of_heat": 2.3}, {"branch": 1, "at": "q = (0, 1/7, 0)", "equivalent_wavevectors": 2, "frequency_cm-1": 10, "speed_km_per_s": 2.0, "lifetime_ps": 130, "percent_of_heat": 2.2}], "heat_capacity_weighted_anharmonic_linewidth_percent_of_frequency": 4.0, "cubic_forces_at_classical_thermal_displacements_percent_of_harmonic": 23, "four_phonon_percent_of_heat_carrying_phonons_scattering": 14, "tunnelling_percent_of_conductivity": 14}, "structure": {"cell": {"a": 9.388, "b": 9.634, "c": 4.229, "beta": 90.67}, "sites": [["Ag", "4b", 0, 0.249, 0], ["Y", "2a", 0.2373, 0, 0.7561], ["Y", "2a", 0.7524, 0, 0.2], ["Se", "2a", 0.4467, 0, 0.2575], ["Se", "4b", 0.248, 0.2977, 0.7051], ["S", "2a", 0.0462, 0, 0.2429]], "relaxed_in": "r²SCAN", "starting_structure": "a calculated one from the Open Quantum Materials Database"}, "ground_state": {"method": "r²SCAN", "program": "dft", "energy_above_hull_meV_per_atom": 11, "magnetic_order": "none"}, "notes_on_the_results": {"notes": ["The conductivity would be 16% higher without four-phonon scattering, and unchanged in the relaxation-time approximation.", "Our own correction for the longest sound waves, which phono3py's mesh samples poorly, gives 13% of the conductivity.", "The grains' walls are taken to scatter every phonon. The conductivity in grains includes 0.20 W/(m K) of tunnelling, which was calculated again with the walls' scattering added to the modes' widths. The values by axis within one grain include tunnelling.", "Tunnelling isn't calculated again for the mean values without four-phonon scattering and with one isotope of each element, but is held at 0.20 W/(m K).", "By the fitted force constants, the lowest optical mode at Γ is 36 cm⁻¹, moving the atoms mostly along c, with 90% of its kinetic energy on Ag; and the lowest mode of the waves that double the cell, at q = (0, 0, 1/2), is 33 cm⁻¹, moving the atoms mostly along c, with 93% of its kinetic energy on Ag. Under 40 cm⁻¹ the fit can be off by tens of cm⁻¹, and can hide a weak instability. A mode can be low because its atoms are heavy, so these shares needn't show which atom is held most loosely.", "A separate calculation of its harmonic spectrum, by frozen waves, found no imaginary mode at its own wavevectors."]}, "run_times": {"this_property": ["Drawing of randomly displaced supercells: 1 s on 4 vCPUs (AMD EPYC).", "r²SCAN single point, 92 runs: from 9 s (32 atoms, 12 k-points) to 28 s (40 atoms, 3×3×3 k-mesh) on 16 vCPUs (AMD EPYC), summing to 19 min.", "r²SCAN single point, 90 runs: from 14 s (24 atoms, 2×2×2 k-mesh) to 47 s (24 atoms, 16 k-points) on 4 vCPUs (AMD EPYC), summing to 36 min.", "r²SCAN DFPT permittivity and Born charges with their ground state (8 atoms, 135 k-points, further k-points of its own for the field's response): 36 s on 16 vCPUs (AMD EPYC).", "phono3py and FourPhonon, phonon Boltzmann transport with three-phonon scattering and randomly sampled four-phonon processes, after a fit of force constants to given forces (8 atoms, 1,274 three-phonon q-points): 5.1 min on 16 vCPUs (AMD EPYC).", "Together these used 9.1 vCPU-hours."]}}